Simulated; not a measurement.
{"formula": "Fe3Ni20B6", "space_group": "Fm-3m", "property": "phonon-limited electrical resistivity", "method": {"name": "Harmonic phonons and their coupling to each spin's electrons by linear response in PBEsol, without spin–orbit coupling, and then the Boltzmann equation with the spins held in the ground state's order, whose result our own script scales to the converged plasma energies", "program": "dft", "known_error": "It leaves out magnons and disorder of the spins, and in our tests it gave 0.24 to 0.79 times the measured resistivities of seven magnets that are ordered at 300 K, and Fe's current a polarisation of 21%, against 77% measured in a film (arXiv:2412.20531)."}, "notes": ["The mesh of phonons stands for a supercell 15 Å wide.", "The current is shared between the spins by Ziman's formula, as if only phonons scattered, and no collision flipped a spin.", "Magnons and disorder of the spins are left out. They add to the resistivity and mix the two spins' currents, the more so the nearer the ordering temperature is, which isn't calculated here.", "A magnet's phonons are interpolated plainly, with no correction from the mesh for the Fermi surface, which can put λ a fifth or more off.", "These numbers are for spins that are held in order, which can itself make directions differ. If the real crystal orders only below 300 K, or not at all, then at 300 K its current isn't polarised, and any disordered moments may scatter more than the phonons do.", "It's in PBEsol since we don't run r²SCAN's linear response on magnets.", "The remaining notes are on the crystal's structure and ground state.", "r²SCAN can give a metal moments that are too large, or that the real one lacks, and can choose the wrong order."], "caution": "Some of these results are doubtful; see the notes after them.", "values": {"resistivity_300K_microohm_cm": 21, "current_weighted_mean_free_path_300K_nm": 10, "currents_spin_polarisation_towards_the_majority_percent": 53, "carriers_by_spin": {"majority": {"plasma_energy_eV": 2.5, "states_at_fermi_level_per_eV_per_atom": 0.22, "electron_phonon_coupling_lambda": 0.16, "transport_electron_phonon_coupling": 0.16}, "minority": {"plasma_energy_eV": 1.6, "states_at_fermi_level_per_eV_per_atom": 0.37, "electron_phonon_coupling_lambda": 0.19, "transport_electron_phonon_coupling": 0.2}}}, "structure": {"cell": {"a": 10.371}, "sites": [["Fe", "4a", 0, 0, 0], ["Fe", "8c", 0.25, 0.25, 0.25], ["Ni", "32f", 0.382, 0.382, 0.382], ["Ni", "48h", 0, 0.1694, 0.1694], ["B", "24e", 0.2724, 0, 0]], "relaxed_in": "r²SCAN", "starting_structure": "a calculated one from the Materials Project"}, "ground_state": {"method": "r²SCAN", "program": "dft", "energy_above_hull_meV_per_atom": 0, "magnetic_order": "ferromagnetic"}, "notes_on_the_results": {"notes": ["The values aren't for the structure given, but for the one to which it relaxes again in PBEsol, where its volume is 1.1% smaller. The moments within its atoms' spheres are 16% below the ground state's, and its net moment is 12.53 μB per formula unit, against the ground state's 14.51.", "Any mean free path isn't scaled to the converged plasma energies, and its convergence wasn't checked. With an eighth of the points on the mesh for the Fermi surface, the resistivity differs by 15%. For a spin that carries much of the current, the density of states on the mesh for the Fermi surface is 4% below the converged one, so λ is probably about as much too low. The phonons' own mesh wasn't refined."]}, "run_times": {"this_property": ["PBEsol single point (29 atoms, 4×4×4 k-mesh, spin-polarised): 35 s on 4 vCPUs (AMD EPYC).", "PBEsol single point (29 atoms, 7×7×7 k-mesh, spin-polarised): 26 s on 16 vCPUs (Intel Xeon).", "PBEsol relaxation (29 atoms, 5×5×5 k-mesh, spin-polarised, 5 steps): 8 s on 16 vCPUs (AMD EPYC).", "PBEsol DFPT electron–phonon coupling with its ground state and Boltzmann resistivity (29 atoms, 4×4×4 k-mesh, 2×2×2 q-mesh, 12×12×12 fine k- and q-mesh, spin-polarised): 5.5 h on 60 vCPUs (Intel Xeon).", "Together these used 328 vCPU-hours."]}}